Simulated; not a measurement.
{"formula": "CaYRh2As2", "space_group": "P-3m1", "property": "relaxed structure and formation energy", "method": {"name": "r²SCAN", "program": "dft", "known_error": "On compounds other than oxides and halides in our tests, it missed measured formation enthalpies by 0.06 eV per atom and volumes by 1.6% on average. Its competing phases and elements may have used any of our builds. Put on one zero, their energies agreed within 0.13 meV per atom in nine of ten, but about one magnetic run in fifty ended in another state."}, "notes": ["A learned potential took the relaxation's first steps, and DFT finished it. No distortion of lower symmetry was looked for, except any that an order of spins or orbitals brings, so the crystal may be unstable against one.", "The hull is built from a list of measured and predicted phases of these elements, in the same method. Most of those were relaxed by a learned potential and then loosely by DFT, which in a few left the potential's cell as it was.", "In our tests the cohesive energies of 22 transition metals missed by 0.4 eV per atom on average, and a compound carries its elements' errors in proportion.", "The states at the Fermi level are averaged over about 0.1 eV.", "Our list of phases has no other structure of this formula, so none was compared."], "values": {"formation_energy_eV_per_atom": -1.059, "energy_above_hull_meV_per_atom": 83, "cohesive_energy_eV_per_atom": 4.86, "band_gap_eV": 0.0, "states_at_fermi_level_per_eV_per_atom": 0.87, "unenhanced_sommerfeld_coefficient_mJ_per_K2_per_mol_of_atoms": 2.04, "density_g_per_cm3": 6.57, "volume_Å3_per_atom": 20.41, "magnetic_order": "none", "dimensions_of_bonding": 3, "is_polar": false, "nearest_neighbours_Å": {"Rh–As": 2.4, "Y–Rh": 3.09, "Ca–As": 3.18}, "neighbours": {"Ca": "6 As at 3.18 Å [CaAs₆ octahedron, angles 82 to 98°]", "Y": "6 Rh at 3.09 Å and 6 As at 3.13 Å [YAs₆ octahedron, angles 83 to 97°]", "Rh": "3 As at 2.40 Å and 3 Y at 3.09 Å [RhAs₃ trigonal plane]", "As": "3 Rh at 2.40 Å, 3 Y at 3.13 Å and 3 Ca at 3.18 Å"}, "shortest_distances_of_other_pairs_Å": {"Ca–Rh": 3.22}, "lowest_mixture_of_other_formulas": [{"formula": "Ca3Rh2As2", "space_group": "Pbcm", "share_of_atoms": 0.346, "formation_energy_eV_per_atom": -1.043, "structure_is_from": "Alexandria"}, {"formula": "Y3Rh7As4", "space_group": "C2/m", "share_of_atoms": 0.328, "formation_energy_eV_per_atom": -0.99, "structure_is_from": "Alexandria"}, {"formula": "YAs", "space_group": "Fm-3m", "share_of_atoms": 0.193, "formation_energy_eV_per_atom": -1.816, "structure_is_from": "the Materials Project"}, {"formula": "Ca5Rh19As12", "space_group": "P-62m", "share_of_atoms": 0.133, "formation_energy_eV_per_atom": -0.804, "structure_is_by_analogy": true}], "energy_above_that_mixture_meV_per_atom": 83}, "structure": {"cell": {"a": 4.15, "c": 8.21}, "sites": [["Ca", "1a", 0, 0, 0], ["Y", "1b", 0, 0, 0.5], ["Rh", "2d", "1/3", "2/3", 0.2624], ["As", "2d", "1/3", "2/3", 0.7458]], "relaxed_in": "r²SCAN", "before_relaxation": {"source": "a calculated one from the Alexandria database", "space_group": "P-3m1", "cell": {"a": 4.194, "c": 8.161}, "sites": [["Ca", "1a", 0, 0, 0], ["Y", "1b", 0, 0, 0.5], ["Rh", "2d", "1/3", "2/3", 0.2615], ["As", "2d", "1/3", "2/3", 0.7446]]}}, "notes_on_the_results": {"notes": ["Through its 6 As, Ca shares faces with 2 Y, edges with 6 Ca and 6 Rh, and corners with 12 Y and 6 Rh. Through its 6 As, Y shares faces with 2 Ca, edges with 6 Y and 6 Rh, and corners with 12 Ca and 6 Rh. Through its 3 As, Rh shares edges with 3 Ca and 3 Y, and corners with 3 Ca, 3 Y and 6 Rh (Rh–As–Rh 120°).", "The formation energy is relative to fcc Ca, hcp Y (ferromagnetic in r²SCAN, unlike the real metal; the moments lower that metal by about 40 meV per Y atom), fcc Rh and black As (not its usual form).", "No lower state came from starting with parallel or opposed spins."]}, "run_times": {"relaxation_and_ground_state": ["The learned potential PET-MAD, first guess at the structure, which DFT may not use (6 atoms): 9 s on 4 vCPUs (AMD EPYC).", "r²SCAN single point, 15 runs: from 7 s (6 atoms, 375 k-points, light settings) to 27 s (12 atoms, 225 k-points, spin-polarised, light settings) on 4 vCPUs (AMD EPYC), summing to 3.2 min.", "r²SCAN single point, 4 runs (12 atoms, spin-polarised, light settings): from 16 s to 19 s (both of those: 250 k-points) on 16 vCPUs (AMD EPYC), summing to 67 s.", "r²SCAN relaxation (6 atoms, 405 k-points, 5 steps): 14 s on 4 vCPUs (AMD EPYC).", "r²SCAN single point with band energies (6 atoms, 450 k-points, bands at 212 k-points): 21 s on 4 vCPUs (AMD EPYC).", "Together these used 33 vCPU-minutes."]}}